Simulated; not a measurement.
{"formula": "BaAuGe2", "space_group": "Cmcm", "property": "electric field gradients and quadrupole couplings", "method": {"name": "r²SCAN", "program": "dft", "known_error": "These runs use's own PAW data, which differ from the ground state's."}, "notes": ["The gradients are for atoms at rest. Vzz is the tensor's principal value of largest size. A coupling is the size of eQVzz/h, for the isotope's tabulated quadrupole moment Q (Stone, IAEA, INDC(NDS)-0833, 2021).", "Spin–orbit coupling is left out, which can move the gradients at and beside Au. In our tests it moved some heavy elements' by next to nothing, and Bi's in Bi₂Se₃ by over half."], "caution": "Some of these results are doubtful; see the notes after them.", "structure": {"cell": {"a": 4.394, "b": 12.763, "c": 7.514}, "sites": [["Ba", "4c", 0, 0.1614, 0.25], ["Au", "4c", 0, 0.8955, 0.25], ["Ge", "8f", 0, 0.41, 0.069]], "relaxed_in": "r²SCAN", "starting_structure": "a guess, made by putting other elements into another crystal's structure, and relaxing or resizing it with learned potentials"}, "values": {"sites": {"Ba": {"Vzz_1e21_V_per_m2": -4.48, "asymmetry": 0.64, "isotope": "137Ba", "quadrupole_coupling_size_MHz": 25.6, "highest_NQR_line_MHz": 13.6}, "Au": {"Vzz_1e21_V_per_m2": 42.8, "asymmetry": 0.54, "Vzz_axis": "along b", "isotope": "197Au", "quadrupole_coupling_size_MHz": 566, "highest_NQR_line_MHz": 296}, "Ge": {"Vzz_1e21_V_per_m2": 4.8, "asymmetry": 0.61, "isotope": "73Ge", "quadrupole_coupling_size_MHz": 22.8, "highest_NQR_line_MHz": 3.68}}}, "ground_state": {"method": "r²SCAN", "program": "dft", "energy_above_hull_meV_per_atom": 9, "magnetic_order": "none"}, "notes_on_the_results": {"notes": ["By Löwdin's projections in the DFT code, Au's d orbitals hold 9.59 electrons, and dxy + dx²−y² − (dxz + dyz)/2 − dz² is −0.14, with z along the axis of Vzz. These counts move charge from anions to cations, so they compare only between sites with like neighbours, and to about 0.03 electron. A positive imbalance makes Vzz more positive, but uneven p orbitals, which aren't counted, often outweigh it.", "The gradient at Au is less sure than the known error says. Those of linear gold(I) were 11 to 38% too small, and those of square-planar gold(III) up to 1.9 mm/s off, most of all where the measured one is near zero.", "At Ba and Ge, a coarser mesh of k-points may change the gradient by up to a quarter, or by 0.04 × 10²¹ V/m² where it is small.", "The remaining notes are on the crystal's structure and ground state.", "Learned potentials relaxed some other structures of this formula and put them higher, and DFT didn't calculate them, so one may still be lower."]}, "run_times": {"this_property": ["r²SCAN single point with electric field gradients (8 atoms, 1,920 k-points): 73 s on 4 vCPUs (Intel Xeon).", "r²SCAN single point with electric field gradients on a coarser k-mesh as a check (8 atoms, 900 k-points): 51 s on 4 vCPUs (Intel Xeon).", "r²SCAN single point (8 atoms, 432 k-points): 62 s on 4 vCPUs (Intel Xeon).", "Together these used 12 vCPU-minutes."]}}